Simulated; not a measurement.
{"formula": "FeSnWO6", "space_group": "C2/c", "property": "band gap", "method": {"name": "HSE06, without phonons or spin–orbit coupling, but for the values that name the coupling", "program": "dft", "known_error": "In our tests on 44 magnetic insulators of 3d metals, HSE06 missed the measured gap, mostly an edge of absorption, by 0.7 eV on average, and was usually too wide."}, "notes": ["Whether the gap is direct is judged in the zone of the magnetic cell, which is twice as large as the crystal's primitive cell and folds its bands.", "That is with the moments along c, and is only an estimate, since a magnet's band edges may be other states in the two methods.", "The remaining notes are on the crystal's structure and ground state.", "r²SCAN+U can choose the wrong magnetic order, or give one to a crystal that really has none.", "With a U, an order of the d orbitals can distort a crystal far more than it really does."], "structure": {"cell": {"a": 5.09, "b": 8.788, "c": 9.071, "beta": 91.11}, "sites": [["Fe", "4e", 0, 0.3461, 0.25], ["Sn", "4a", 0, 0, 0], ["W", "4e", 0, 0.6638, 0.25], ["O", "8f", 0.1512, 0.1718, 0.6342], ["O", "8f", 0.1669, 0.4813, 0.6249], ["O", "8f", 0.19, 0.1614, 0.1294]], "relaxed_in": "r²SCAN+U (U = 2.5 eV on Fe and 3 eV on W)", "starting_structure": "a calculated one from the Alexandria database"}, "values": {"band_gap_eV": 1.87, "gap_type": "indirect", "least_direct_gap_eV": 1.91, "band_gap_with_spin_orbit_eV": 1.84, "sizes_of_the_largest_moments_within_atomic_spheres_μB": {"Fe": 3.52}}, "ground_state": {"method": "r²SCAN+U", "program": "dft", "energy_above_hull_meV_per_atom": 100, "band_gap_eV": 1.5, "band_gap_with_spin_orbit_eV": 1.46, "magnetic_order": "antiferromagnetic"}, "notes_on_the_results": {"notes": ["The gap with spin–orbit coupling is HSE06's, less the 0.03 eV that the coupling takes from the gap in r²SCAN+U on this structure.", "The remaining notes are on the crystal's structure and ground state.", "The crystal's relaxation began in space group P-31c with 18 atoms in the primitive cell, and didn't keep that symmetry."]}, "run_times": {"this_property": ["HSE06 single point with band energies, 2 runs (36 atoms, 16 k-points, bands at 7 k-points, spin-polarised): 81 s to 1.7 min each on 16 vCPUs (AMD EPYC).", "PBEsol+U single point, 2 runs (36 atoms, 12 k-points, spin-polarised): 17 s each on 4 vCPUs (AMD EPYC).", "PBEsol+U search for the lowest filling of the orbitals (36 atoms, 12 k-points, spin-polarised, light settings): 1.8 min on 4 vCPUs (AMD EPYC).", "Together these used 59 vCPU-minutes."]}}